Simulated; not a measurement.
{"step": "acac* + CH3OH* → Hacac* + CH3O*", "abbreviations": {"Hacac": "acetylacetone (enol), C5H8O2", "acac": "acetylacetonate, C5H7O2"}, "face": "Rh(100)", "about": "Part of a network of reactions for the thermal atomic layer deposition of Rh on itself. The slab was cut from the crystal at rev-vdW-DF2's lattice (a = 3.811 Å), and is 7.6 Å thick, with its lowest 60% of atoms held. In rev-vdW-DF2 its surface energy is 14% above that of the lowest face that was tried, (111). In rev-vdW-DF2's tests of this slab with Cl, CO and an adatom, a finer k-mesh than the energies' moved an energy of adsorption by up to 0.01 eV (0.6%), a wider cell (where the site was the same) by 0.007 eV (0.4%), and more held layers by 0.02 eV (1.1%), where the percentages are of those energies' mean size.", "method": "Plane-wave PAW DFT in our DFT code. rev-vdW-DF2 made the structures and vibrations, from starts that learned potentials proposed, and r²SCAN+rVV10, optB88-vdW and RPBE are single points on those structures. optB88-vdW is close kin to rev-vdW-DF2, so their agreement shows little, and RPBE has no dispersion, so it binds large fragments too weakly. A star marks what is adsorbed. Each fragment is alone in its cell on a clean face, where a film that grows is crowded and rough. Energies are electronic, with no zero-point energy unless they say so. The slab is Rh80, with its lowest 48 atoms held, in a cell of 1.16 nm² by 25 Å, with a dipole correction. Its k-mesh is 2×2 shifted for structures and 3×3 for energies, which are extrapolated from a Gaussian smearing of 0.2 eV. Each energy had a search for lower electronic states. rev-vdW-DF2's also tested for a magnet, and the other methods have spin only where it found one. Wavenumbers are with the slab held still, so by the reduced mass the stretch of a bond to one of its atoms is too low, by up to about half where that atom is much the lighter. Reactants and products are each at their lowest found, and apart, from runs that aren't among those timed here. Atoms count as bonded within 1.22 times the sum of their covalent radii plus 0.1 Å, and hollows of different stacking aren't told apart.", "search": "The learned potential PET-MAD began 18 scans and 40 guesses with the bonds half made, and refined the lowest, which it also tried at 24 other places. Another learned potential climbed from 32 copies of the lowest tops. DFT tried 3 of the lowest paths, and a lower one may exist. Moves between sites and conformers are taken to be faster than the step. One calculator jumped between all these structures, which is the likely cause of any warning on its trajectory's energy.", "known_errors": ["Against 15 barriers of small molecules on Ru, Rh, Ir and NiAl, derived from measurements (three are those of functionals that match molecular beams, one of them RPBE), the mean absolute error was 0.41 eV (46% of the mean size) in rev-vdW-DF2, 0.50 (55%) in r²SCAN+rVV10, 0.35 (39%) in optB88-vdW and 0.16 (18%) in RPBE. On average rev-vdW-DF2 put the 7 from the gas 0.56 eV (77%) too low, the 5 splittings on the surface 0.29 eV (31%) too low and the 3 recombinations 0.28 eV (22%) too high. In rev-vdW-DF2, 29 differences between them of over 0.2 eV (0.87 on average) were 58% off, and 86% had the right sign. So rev-vdW-DF2 missed our pass mark (0.2 eV and 25%, with differences under 50% off and 85% right in sign). RPBE met it. Trends between faces are barely tested. No measured case had a halogen, a precursor or a large ligand, or was on Mo or a silicide.", "A random 162 steps were searched again on PET-MAD alone, about three times as hard and from another seed. In rev-vdW-DF2 its top was over 0.1 eV lower (about 14% of a typical barrier) in 24, and that much higher in 11. Only 10 of the lower ones were converged saddles that lead to the products, and those were at most 0.5 eV lower.", "As a test of the program alone, VASP made r²SCAN+rVV10 single points on the same structures for 1099 steps of smaller fragments without spin. Its barriers differed from our DFT code's by a mean 0.004 eV (0.6% of their mean size), and by at most 0.03."], "outcome": "The top is a saddle that was converged on DFT's forces, with a negative curvature along its mode. DFT relaxations from its two sides gave the structures before and after it. Those could stop at 0.05 eV/Å, so either may be a shelf and no true minimum.", "top_above_the_reactants_eV": {"rev-vdW-DF2": 0.04, "r²SCAN+rVV10": 0.01, "optB88-vdW": 0.06, "RPBE": 0.51, "range": "0.50 eV, 323% of their mean size (0.05 eV without RPBE)"}, "reaction_energy_eV": {"rev-vdW-DF2": -0.39, "r²SCAN+rVV10": -0.46, "optB88-vdW": -0.37, "RPBE": -0.12, "range": "0.34 eV, 101% of their mean size (0.09 eV without RPBE)", "signs": "agree"}, "rates": {"about": "By transition-state theory, at kT/h over the highest in free energy of the top and the two sides, with no tunnelling, diffusion or count of equivalent paths. Where two fragments meet, a constant is per site, and is to be multiplied by both coverages. The adsorbate's atoms vibrate harmonically on a rigid slab, with imaginary modes and those under 50 cm⁻¹ raised to that, which understates the entropy of what is loosely bound.", "°C": [200, 300, 400], "forward": {"rev-vdW-DF2_zero_point_change_to_the_top_eV": -0.11, "rev-vdW-DF2_prefactor_over_the_top_at_300_°C_per_s": "8.5e+10", "log10_rate_constant_per_s": {"rev-vdW-DF2": [11.7, 11.6, 11.4], "r²SCAN+rVV10": [12.0, 11.8, 11.6], "optB88-vdW": [11.5, 11.4, 11.3], "RPBE": [6.7, 7.4, 7.9], "range": [5.3, 4.4, 3.7], "range_without_RPBE": [0.5, 0.4, 0.3]}}, "backward": {"rev-vdW-DF2_zero_point_change_to_the_top_eV": -0.1, "rev-vdW-DF2_prefactor_over_the_top_at_300_°C_per_s": "2.7e+12", "log10_rate_constant_per_s": {"rev-vdW-DF2": [8.8, 9.5, 9.9], "r²SCAN+rVV10": [8.4, 9.1, 9.6], "optB88-vdW": [8.9, 9.5, 10.0], "RPBE": [6.7, 7.7, 8.5], "range": [2.2, 1.8, 1.5], "range_without_RPBE": [0.5, 0.4, 0.4]}}}, "in_rev-vdW-DF2": {"apart": {"acac*": "C to 1 Rh (×2); O to 1 Rh (×2); C to 2 Rh", "CH3OH*": "O to 1 Rh", "Hacac*": "C to 1 Rh (×2); O to 1 Rh (×2); C to 2 Rh", "CH3O*": "O to 2 Rh"}, "along_the_path": {"before": {"eV_against_the_top_on_the_structures_mesh": -0.12, "parting_O19–H20_Å": 1.01, "forming_O14–H20_Å": 1.63, "bonded": "C to 1 Rh (×3); O to 2 Rh (×3)"}, "top": {"eV_against_the_top_on_the_structures_mesh": 0.0, "parting_O19–H20_Å": 1.26, "forming_O14–H20_Å": 1.19, "bonded": "C to 1 Rh (×3); O to 2 Rh (×2); O to 1 Rh"}, "after": {"eV_against_the_top_on_the_structures_mesh": -0.04, "parting_O19–H20_Å": 1.58, "forming_O14–H20_Å": 1.04, "bonded": "C to 1 Rh (×3); O to 2 Rh (×2); O to 1 Rh"}}, "at_the_top": {"bonds_to_the_slab_Å": {"C5–Rh(s)": [2.12], "O6–Rh(s)": [2.15, 2.27], "C7–Rh(s)": [2.08], "C9–Rh(s)": [2.19], "O14–Rh(s)": [2.21], "O19–Rh(s)": [2.2, 2.24]}, "own_bonds_Å": {"C1–C5": 1.52, "C5–O6": 1.4, "C5–C7": 1.5, "C7–C9": 1.49, "C9–C10": 1.52, "C9–O14": 1.4, "C15–O19": 1.45, "O14–H20": 1.19}, "bader_charge_e": -0.94, "bader_charges_e": {"C1": 0.02, "C5": 0.43, "O6": -0.96, "C7": -0.1, "C9": 0.43, "C10": 0.02, "O14": -1.04, "C15": 0.44, "O19": -1.04}, "work_function_eV": {"clean": 5.37, "with_it": 4.41}, "d_band_centre_of_the_bonded_atoms_when_clean_eV": -1.69, "largest_move_of_a_slab_atom_Å": 0.11, "wavenumbers_cm-1": "783i 86 113 121 136 152 171 175 191 218 221 242 258 273 292 302 315 365 455 489 509 537 580 639 752 795 833 896 962 968 987 998 1047 1088 1129 1140 1146 1189 1279 1334 1342 1407 1413 1416 1417 1422 1425 1443 1449 1460 2896 2900 2918 2924 2984 2987 2988 3021 3030 3034", "structure_Å": "C1 0.00 0.00 2.92; H2 -0.87 0.64 2.73; H3 -0.33 -1.05 2.98; H4 0.44 0.28 3.90; C5 1.05 0.18 1.84; O6 1.38 1.53 1.65; C7 2.26 -0.71 1.89; H8 3.11 -0.25 2.42; C9 2.28 -2.20 1.99; C10 3.30 -2.76 2.97; H11 2.93 -2.61 4.00; H12 4.26 -2.24 2.86; H13 3.48 -3.83 2.81; O14 1.08 -2.91 2.01; C15 1.41 -6.11 2.96; H16 2.31 -5.90 3.55; H17 1.38 -7.17 2.70; H18 0.51 -5.83 3.53; O19 1.45 -5.31 1.75; H20 1.30 -4.08 1.99; Rh(s) 0.17 -0.36 0.00; Rh(s) 0.13 2.29 0.08; Rh(s) 2.85 2.26 0.09; Rh(s) 2.88 -0.41 -0.08; Rh(s) 2.88 -3.00 0.04; Rh(s) 0.10 -3.02 0.04; Rh(s) 0.10 -5.77 0.07; Rh(s) 2.88 -5.77 0.09"}}, "notes_on_the_results": {"doubts": ["The minimum just before the top, with the reactants side by side, lies 0.10 eV below them apart, so the barrier from there is that much higher."]}, "run_times": ["a search for a fragment's poses with the learned potential PET-MAD (94 atoms): 779 s on 16 vCPUs (AMD EPYC).", "a search for a step's saddles with the learned potential PET-MAD (100 atoms): 965 s on 16 vCPUs (AMD EPYC).", "rev-vdW-DF2 search for a saddle and its ends in our DFT code, with the learned potential PET-MAD choosing the steps (100 atoms): 1,203 s on 16 vCPUs (Intel Xeon).", "rev-vdW-DF2 relaxation of a slab in our DFT code (80 atoms): 67 s on 16 vCPUs (Intel Xeon).", "rev-vdW-DF2 single point on a slab in our DFT code, with a search for lower electronic states, 3 runs (80 to 100 atoms): 36 to 509 s each on 16 vCPUs (AMD EPYC).", "r²SCAN+rVV10 single point on a slab in our DFT code, with a search for lower electronic states, 2 runs (80 to 100 atoms): 157 to 227 s each on 16 vCPUs (AMD EPYC).", "optB88-vdW single point on a slab in our DFT code, with a search for lower electronic states, 2 runs (80 to 100 atoms): 65 to 129 s each on 16 vCPUs (AMD EPYC, Intel Xeon).", "RPBE single point on a slab in our DFT code, with a search for lower electronic states, 2 runs (80 to 100 atoms): 57 to 153 s each on 16 vCPUs (AMD EPYC, Intel Xeon).", "searches for saddles and their ends with a learned potential, and not DFT (100 atoms): 24 s on one shared H100.", "rev-vdW-DF2 force constants of an adsorbate by finite differences in our DFT code, 4 runs (100 atoms): 839 to 1,773 s each on 16 vCPUs (AMD EPYC, Intel Xeon)."]}